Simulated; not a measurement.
{"series": "The residual resistivity of metals with Mo on sites of the host, about 3 for each 100 of all the crystal's sites", "what_changes": "the host", "about": "These values are gathered from the members' own records, and the series may have further members that aren't given here. A pair of members is compared in the methods that have both. The methods disagree on it if two put it in opposite orders, each by more than any stated margin, and it's otherwise too close to tell if one is within that margin. Signs are counted likewise. A percentage is null where the mean size is within the margin. Agreement between methods doesn't show that they're right.", "quantities": [{"quantity": "the residual resistivity, in µΩ·cm", "methods_and_checks": ["The Kubo–Greenwood formula on plane-wave DFT in VASP, with our own extrapolation from an added scattering rate η to none, in three random supercells of about 200 sites, with their atoms at rest after relaxations by a learned potential and then PBEsol. The cells' scatter leaves a value unsure by several per cent or more, in all the methods alike, so close members' order is unsure. We didn't calculate whether a crystal would hold so much disorder. We compared about 680 of our results with about 3 defects for each 100 sites, in PBEsol, with the dilute limit by another method and program, which they needn't match exactly. In hosts with ample carriers, about 530 defects with no spin gave a median of 0.99 times that limit, with four fifths between 0.78 and 1.22 times, and all between 0.3 and 2.5. Another 70 weak scatterers, whose limit is under 5 µΩ·cm, gave 0.8 to 2.3 times, and 34 that were run with spin 0.2 to 1.9. In semimetals and other hosts with few carriers, 46 gave 0.1 to 3.3 times. That leaves out the cases that we call unresolved and ten whose guests lay in another place, and no larger amount was compared. The functionals share these errors, so their spread is no bound on them. This method narrowly passed its lab check on crystals. r²SCAN (or PBEsol, for three with moments) was off by a factor of 1.32 on average, where our limit for passing is 1.35, against the measured residual resistivities of 21 crystals with 2 to 26% of vacancies or solutes. It gave 0.6 to 1.3 times the measured value, but 3.5 times for one nitride whose perfect crystal is unstable. It put in the right order all ten pairs that differ only in amount, and whose measured values differ by over 20%. None had interstitials or exchanged atoms, and none was of NiAl, TiN, Ru, Mo, Rh or Ir."], "members": [{"member": "Cu (fcc), with 2.9 for each 100 of all its sites", "note": "In PBEsol, r²SCAN and LDA the cells differ so much that the value is over 15% unsure. Its moments began parallel, and its electrons' spins never flip. Unaligned moments or spin–orbit coupling could raise the value. r²SCAN tends to overestimate metals' moments.", "PBEsol": 40.9, "r²SCAN": 40.4, "LDA": 41.1}, {"member": "Al (fcc), with 2.9 for each 100 of all its sites", "r²SCAN": 21.6, "PBEsol": 20.7, "LDA": 20.4}, {"member": "Ir (fcc), with 2.9 for each 100 of all its sites", "note": "Spin–orbit coupling, which these values lack, raised the resistivity of a lone defect of their sort by 25% in our other runs.", "r²SCAN": 5.5, "PBEsol": 5.0, "LDA": 5.1}, {"member": "Rh (fcc), with 2.9 for each 100 of all its sites", "r²SCAN": 6.3, "PBEsol": 6.1, "LDA": 6.1}, {"member": "Ru (hcp), with 3.1 for each 100 of all its sites", "r²SCAN": 3.6, "PBEsol": 3.5, "LDA": 3.5}, {"member": "Ta (bcc), with 3.0 for each 100 of all its sites", "note": "Spin–orbit coupling, which these values lack, raised the resistivity of a lone defect of their sort by 17% in our other runs.", "r²SCAN": 2.5, "PBEsol": 2.6, "LDA": 2.5}], "agreement": {"margin": 2.0, "all methods": {"on_each_member's_sign": {"agree": 6, "disagree": 0}, "on_each_pair's_order": {"agree": 12, "disagree": 0, "too_close_to_tell": 3}}, "r²SCAN against PBEsol": {"on_each_member's_sign": {"agree": 6, "disagree": 0}, "on_each_pair's_order": {"agree": 12, "disagree": 0, "too_close_to_tell": 3}, "mean_difference": 0.183, "mean_absolute_difference_as_percent_of_the_mean_size": 2.9, "mean_absolute_difference_in_changes_between_members_as_percent_of_their_mean_size": 3.6}, "LDA against PBEsol": {"on_each_member's_sign": {"agree": 6, "disagree": 0}, "on_each_pair's_order": {"agree": 12, "disagree": 0, "too_close_to_tell": 3}, "mean_difference": -0.0167, "mean_absolute_difference_as_percent_of_the_mean_size": 0.9, "mean_absolute_difference_in_changes_between_members_as_percent_of_their_mean_size": 1.3}}}]}